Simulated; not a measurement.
{"formula": "Sr4MnF10", "space_group": "I4/m", "property": "phonon spectrum", "method": {"name": "harmonic phonons by finite displacements in r²SCAN+U", "program": "The DFT code for the forces and phonopy 4.13 for the interpolation, with our own scripts for the force constants and sums", "known_error": "In our tests of r²SCAN on magnetic insulators, mostly with a U, the highest optical frequency at Γ, without any longitudinal shift, was typically 1% from the measured one and at worst 35% (17 crystals), and the entropy, which lacks the spins' part, up to 22% too low (4)."}, "notes": ["The force constants are from frozen waves at 4 distinct wavevectors, on a superlattice that is at least 11 Å across.", "The LO–TO splitting is from Born charges and ε∞ found by perturbation theory with PBEsol+U, on the crystal as relaxed in PBEsol+U, with a U of 3.9 eV on Mn, so the longitudinal modes and the highest frequency are less sure than the rest.", "The optical frequencies at Γ are without the shift of the longitudinal modes.", "The sums over the modes are given whether or not the crystal survives to each temperature, and leave out anharmonicity, thermal expansion and the spins' part.", "An instability between the calculated wavevectors could be missed, as could a weak one to a uniform strain.", "The Debye temperature is that of a Debye spectrum with the same mean frequency, and can lie far from the usual one, which rests on the sound waves.", "The dispersion's lines are in the reciprocal axes of the conventional cell, and run from Γ up to the wave that doubles the primitive cell. A point with * is interpolated, which is least sure for the lowest branches, and can make a real mode imaginary. At ζ = 0 the longitudinal modes have their shift for that direction.", "Wavevectors q are in the reciprocal axes of the conventional cell. After ≡ comes the shortest equivalent one.", "The remaining notes are on the crystal's structure and ground state.", "In our tests on five chlorides and bromides, the gap in r²SCAN with a U was up to 1.5 eV too narrow. We have tested no fluoride, whose gap may be several eV too narrow.", "r²SCAN+U can choose the wrong magnetic order, or give one to a crystal that really has none."], "caution": "The crystal's structure or ground state is in some doubt; see the notes after the results.", "structure": {"cell": {"a": 8.957, "c": 5.677}, "sites": [["Sr", "8h", 0.2035, 0.3988, 0], ["Mn", "2a", 0, 0, 0], ["F", "4d", 0, 0.5, 0.25], ["F", "16i", 0.0956, 0.1896, 0.2362]], "relaxed_in": "r²SCAN+U (U = 1.7 eV on Mn)", "starting_structure": "a calculated one from the Alexandria database"}, "values": {"has_imaginary_modes": false, "highest_frequency_cm-1": 393, "optical_frequencies_at_gamma_cm-1": [42, 113, 113, 118, 118, 122, 123, 136, 151, 163, 163, 175, 175, 182, 182, 190, 192, 198, 199, 202, 202, 210, 210, 222, 237, 259, 259, 262, 262, 286, 298, 301, 301, 303, 315, 315, 323, 327, 352, 357, 359, 359], "highest_longitudinal_frequency_at_gamma_cm-1": 393, "frequencies_at_zone_boundary_cm-1": {"q = (1/2, 1/2, 0)": [38, 41, 68, 75, 81, 120, 120, 122, 126, 126, 129, 135, 145, 158, 163, 166, 172, 177, 180, 190, 198, 200, 216, 219, 221, 227, 233, 252, 258, 271, 273, 280, 293, 296, 299, 307, 311, 312, 319, 321, 352, 355, 371, 381, 382], "q = (0, 0, 1) ≡ (1, 0, 0)": [63, 63, 79, 91, 99, 103, 103, 110, 110, 126, 126, 148, 148, 161, 164, 170, 170, 172, 193, 196, 210, 210, 210, 210, 215, 219, 227, 230, 241, 241, 293, 293, 298, 298, 298, 300, 309, 314, 317, 317, 368, 369, 369, 377, 382], "q = (1/2, 0, 1/2)": [70, 90, 90, 94, 96, 101, 111, 112, 117, 123, 146, 149, 163, 166, 168, 182, 182, 189, 201, 206, 208, 216, 223, 228, 239, 241, 242, 264, 265, 267, 271, 274, 276, 286, 294, 305, 306, 312, 315, 320, 328, 347, 352, 366, 368]}, "dispersion_cm-1": {"(ζ, 0, 0)": {"ζ = 0": [0, 0, 0, 42, 113, 113, 118, 122, 123, 124, 136, 151, 163, 163, 175, 182, 182, 184, 190, 192, 198, 199, 202, 202, 210, 222, 237, 252, 259, 259, 262, 286, 298, 301, 301, 303, 309, 315, 323, 327, 352, 357, 358, 359, 393], "ζ = 1/2*": [39, 46, 50, 96, 97, 100, 107, 109, 125, 129, 135, 144, 151, 152, 158, 176, 180, 183, 188, 197, 198, 206, 210, 210, 214, 221, 227, 251, 255, 256, 282, 284, 294, 300, 300, 308, 309, 311, 320, 322, 352, 358, 364, 377, 389], "ζ = 1": [63, 63, 79, 91, 99, 103, 103, 110, 110, 126, 126, 148, 148, 161, 164, 170, 170, 172, 193, 196, 210, 210, 210, 210, 215, 219, 227, 230, 241, 241, 293, 293, 298, 298, 298, 300, 309, 314, 317, 317, 368, 369, 369, 377, 382]}, "(ζ, ζ, 0)": {"ζ = 0": [0, 0, 0, 42, 113, 113, 118, 122, 123, 124, 136, 151, 163, 163, 175, 182, 182, 184, 190, 192, 198, 199, 202, 202, 210, 222, 237, 252, 259, 259, 262, 286, 298, 301, 301, 303, 309, 315, 323, 327, 352, 357, 358, 359, 393], "ζ = 1/4*": [26, 36, 39, 70, 97, 100, 116, 118, 126, 132, 133, 147, 160, 162, 170, 170, 176, 180, 184, 190, 197, 202, 213, 215, 215, 226, 231, 247, 256, 261, 275, 292, 294, 297, 298, 306, 307, 311, 321, 325, 350, 355, 367, 368, 390], "ζ = 1/2": [38, 41, 68, 75, 81, 120, 120, 122, 126, 126, 129, 135, 145, 158, 163, 166, 172, 177, 180, 190, 198, 200, 216, 219, 221, 227, 233, 252, 258, 271, 273, 280, 293, 296, 299, 307, 311, 312, 319, 321, 352, 355, 371, 381, 382]}, "(0, 0, ζ)": {"ζ = 0": [0, 0, 0, 42, 113, 113, 118, 118, 122, 123, 148, 151, 163, 163, 175, 175, 182, 190, 192, 192, 198, 199, 202, 202, 210, 210, 237, 259, 259, 262, 262, 276, 298, 301, 301, 303, 315, 315, 323, 327, 352, 357, 359, 359, 393], "ζ = 1/2*": [72, 72, 97, 103, 103, 103, 105, 122, 123, 123, 139, 151, 163, 163, 166, 177, 186, 186, 202, 202, 204, 220, 229, 229, 240, 240, 240, 253, 253, 268, 275, 275, 281, 282, 299, 299, 312, 312, 313, 321, 343, 343, 346, 350, 387], "ζ = 1": [63, 63, 79, 91, 99, 103, 103, 110, 110, 126, 126, 148, 148, 161, 164, 170, 170, 172, 193, 196, 210, 210, 210, 210, 215, 219, 227, 230, 241, 241, 293, 293, 298, 298, 298, 300, 309, 314, 317, 317, 368, 369, 369, 377, 382]}}, "density_of_states": {"bin_width_cm-1": 20, "percent_of_modes": [0, 1, 2, 3, 5, 8, 6, 5, 7, 7, 9, 7, 5, 5, 8, 10, 2, 5, 4, 1]}, "mean_frequency_cm-1": 217, "mean_frequency_by_element_cm-1": {"Sr": 153, "Mn": 145, "F": 250}, "debye_temperature_of_the_mean_frequency_K": 417, "widest_gap_cm-1": 0, "zero_point_energy_meV_per_atom": 40.4, "vibrational_free_energy_meV_per_atom": {"50 K": 40, "100 K": 38, "200 K": 24, "298 K": 0, "600 K": -115, "1000 K": -327}, "vibrational_entropy_J_per_K_mol_atoms": {"50 K": 2.0, "100 K": 7.7, "200 K": 19.1, "298 K": 27.7, "600 K": 44.2, "1000 K": 56.7}, "isochoric_heat_capacity_J_per_K_mol_atoms": {"50 K": 4.5, "100 K": 12.4, "200 K": 20.1, "298 K": 22.5, "600 K": 24.3, "1000 K": 24.7}, "isochoric_specific_heat_at_298_K_J_per_g_K": 0.567, "mean_on_site_force_constant_N_per_m": {"Sr": 144, "Mn": 80, "F": 77}, "rms_displacement_along_one_axis_at_298_K_Å": {"Sr": 0.085, "Mn": 0.101, "F": 0.118}, "rms_displacement_along_one_axis_at_0_K_Å": {"Sr": 0.039, "Mn": 0.049, "F": 0.066}, "rms_displacement_by_axis_at_298_K_Å": {"Sr": {"c": 0.087, "perpendicular to c": 0.085}, "Mn": {"c": 0.1, "perpendicular to c": 0.101}, "F": {"c": 0.12, "perpendicular to c": 0.117}}}, "ground_state": {"method": "r²SCAN+U", "program": "dft", "energy_above_hull_meV_per_atom": 35, "magnetic_order": "ferromagnetic", "kind_of_order_is_decided_in_this_method": false}, "notes_on_the_results": {"notes": ["The zone's boundary is listed only where a wave doubles the cell. The softest mode there has 92% of its kinetic energy on F. F moves furthest.", "The spectrum has no gap wider than 6 cm⁻¹.", "The forces are those of its calculated ferromagnetic order at 0 K.", "The remaining notes are on the crystal's structure and ground state.", "The magnetic order is undecided, since the lowest states are too close to rank with confidence.", "The gap depends on the order: in r²SCAN+U and on the same k-points, another state, with opposed spins and no net moment, has a gap that is 0.24 eV wider."]}, "run_times": {"this_property": ["r²SCAN+U single point (15 atoms, 4×4×4 k-mesh, spin-polarised): 21 s on 4 vCPUs (AMD EPYC).", "r²SCAN+U single point, 59 runs (spin-polarised): from 12 s (15 atoms, 4×4×4 k-mesh) to 37 s (30 atoms, 32 k-points) on 16 vCPUs (AMD EPYC), summing to 24 min.", "PBEsol+U single point, 2 runs (15 atoms, spin-polarised): 9 s (45 k-points) and 19 s (180 k-points) on 4 vCPUs (AMD EPYC).", "PBEsol+U relaxation (15 atoms, 45 k-points, spin-polarised, 5 steps): 14 s on 4 vCPUs (AMD EPYC).", "PBEsol+U single point with band energies (15 atoms, 180 k-points, bands at 42 k-points, spin-polarised): 10 s on 16 vCPUs (AMD EPYC).", "PBEsol+U single point with band energies (15 atoms, 180 k-points, bands at 6 k-points, spin-polarised): 17 s on 4 vCPUs (AMD EPYC).", "PBEsol+U DFPT permittivity and Born charges with their ground state (15 atoms, 45 k-points, further k-points of its own for the field's response, spin-polarised): 17 s on 16 vCPUs (AMD EPYC).", "phonopy, phonon spectrum and thermal properties from given force constants (15 atoms): 7 s on 4 vCPUs (AMD EPYC).", "phonopy, phonon density of states from given force constants (15 atoms): 4 s on 4 vCPUs (AMD EPYC).", "phonopy, phonon dispersion from given force constants (15 atoms): 2 s on 4 vCPUs (AMD EPYC).", "Together these used 6.6 vCPU-hours."]}}